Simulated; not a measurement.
{"formula": "Mn3VO8", "space_group": "Cmc2_1", "property": "a calculation that gave no result", "of": {"calculation": "magnetocrystalline anisotropy", "settings": {"functional": "r2SCAN", "self-consistent": false}}, "method": {"name": "magnetocrystalline anisotropy, for the crystal as relaxed in r²SCAN+U (U = 1.7 eV on Mn and 1 eV on V)", "program": "dft"}, "notes": ["The remaining notes are on the crystal's structure and ground state.", "In our tests on oxides, the gap in r²SCAN with a U missed measured ones by 0.5 eV on average, and was about as often too wide as too narrow.", "r²SCAN+U can choose the wrong magnetic order, or give one to a crystal that really has none.", "With a U, an order of the d orbitals can distort a crystal far more than it really does."], "caution": "The crystal's structure or ground state is in some doubt; see the notes after the results.", "structure": {"cell": {"a": 5.672, "b": 9.836, "c": 8.81}, "sites": [["Mn", "4a", 0, 0.1667, 0], ["Mn", "8b", 0.2478, 0.4148, 0.0019], ["V", "4a", 0, 0.3347, 0.7199], ["O", "4a", 0, 0.0015, 0.3967], ["O", "4a", 0, 0.169, 0.6137], ["O", "4a", 0, 0.3316, 0.1114], ["O", "4a", 0, 0.4789, 0.8781], ["O", "8b", 0.2192, 0.26, 0.8765], ["O", "8b", 0.2481, 0.4169, 0.6141]], "relaxed_in": "r²SCAN+U (U = 1.7 eV on Mn and 1 eV on V)", "starting_structure": "a calculated one from the Materials Project"}, "ground_state": {"method": "r²SCAN+U", "program": "dft", "energy_above_hull_meV_per_atom": 75, "magnetic_order": "antiferromagnetic"}, "notes_on_the_results": {"notes": ["The anisotropy is not settled, since the spins' response to spin–orbit coupling comes out unstable. An unstable response may be the method's fault, or the calculated collinear order may be no minimum.", "The remaining notes are on the crystal's structure and ground state.", "The crystal's structure is within 0.1 Å of space group P6_3mc.", "The crystal's relaxation began in space group P6_3mc with 24 atoms in the primitive cell, and didn't keep that symmetry.", "Learned potentials relaxed some other structures of this formula and put them higher, and DFT didn't calculate them, so one may still be lower."]}, "run_times": {"this_calculation": ["r²SCAN single point with force-theorem magnetic anisotropy, stopped by an error, 3 runs (48 atoms, 45 k-points, spin-polarised): 4.6 to 7.5 min each on 16 vCPUs, summing to 17 min."]}}